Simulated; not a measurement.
{"formula": "ThRh2B2C", "space_group": "I4/mmm", "property": "phonon-limited electrical resistivity", "method": {"name": "Harmonic phonons and their coupling to the electrons by linear response in r²SCAN, without spin–orbit coupling, and then the Boltzmann equation, whose result our own script scales to the converged plasma energy", "program": "dft", "known_error": "In our tests it gave 0.35 to 1.6 times the measured resistivities of 37 compounds, and typically 0.85 times."}, "notes": ["The mesh of phonons stands for a supercell 12 Å wide. The electrons' smearing of 0.4 eV, with which the phonons were calculated, can hide a weak charge-density wave. For the sums over the Fermi surface, the phonons and their coupling were interpolated onto a much denser mesh.", "The resistivity that is given without an axis is the inverse of the conductivity's mean over directions, the mean free path is a mean too, and the plasma energy a root mean square.", "Spin–orbit coupling is left out, which may matter with Th.", "In our tests on 20 superconductors, λ in r²SCAN was typically 1.5 times the value inferred from experiment."], "caution": "Some of these results are doubtful; see the notes after them.", "structure": {"cell": {"a": 3.867, "c": 10.208}, "sites": [["Th", "2a", 0, 0, 0], ["Rh", "4d", 0, 0.5, 0.25], ["B", "4e", 0, 0, 0.3515], ["C", "2b", 0, 0, 0.5]], "relaxed_in": "r²SCAN", "starting_structure": "a calculated one from the Open Quantum Materials Database"}, "values": {"resistivity_300K_microohm_cm": 13, "resistivity_by_axis_300K_microohm_cm": {"a": 14, "c": 12}, "resistivity_rise_300K_percent_per_K": 0.41, "resistivity_77K_microohm_cm": 1.7, "resistivity_of_8nm_wire_along_best_of_three_axes_300K_microohm_cm": 28, "current_weighted_mean_free_path_300K_nm": 15, "drude_lifetime_300K_fs": 19, "electronic_thermal_conductivity_by_wiedemann_franz_300K_W_per_m_K": 55, "plasma_energy_eV": 4.4, "plasma_energy_by_axis_eV": {"a": 4.2, "c": 4.8}, "root_mean_square_fermi_speed_1e6_m_per_s": 0.73, "states_of_both_spins_at_fermi_level_per_eV_per_atom": 0.18, "electron_phonon_coupling_lambda": 0.26, "transport_electron_phonon_coupling": 0.26, "phonon_energy_below_which_half_of_the_transport_coupling_lies_meV": 20, "phonon_energy_below_which_half_of_the_resistivity_at_77K_lies_meV": 11}, "ground_state": {"method": "r²SCAN", "program": "dft", "energy_above_hull_meV_per_atom": 0, "magnetic_order": "none"}, "notes_on_the_results": {"notes": ["In μΩ cm, the resistivity is 1207 times the transport coupling, λ_tr, over the square of the plasma energy in eV, times 0.86 for how fully 300 K excites the phonons, and times 0.96 for the rest: the current favours the states that scatter least, and the bands change within kT of the Fermi level. The rise with temperature and the value at 77 K are by Ziman's formula, which at 77 K lay 10 to 80% above the full Boltzmann equation in our tests.", "The wire is a square one along c, the best of three directions at right angles, whose walls scatter every electron diffusely. Wires in other directions may differ: in our two tests on cubic metals, they gave up to 7% more in NiAl, and about twice as much in ReO₃.", "The mean free path isn't scaled to the converged plasma energy, and its convergence with the mesh for the Fermi surface wasn't checked. With an eighth of the points on the mesh for the Fermi surface, the resistivity comes out within 1%, and the wire's differs by under 1%. The full mesh's density of states is within 3% of the converged one. The phonons' own mesh wasn't refined. The phonons were calculated directly at none of the wavevectors that would double the primitive cell, so an instability there could be missed."]}, "run_times": {"this_property": ["r²SCAN single point, 2 runs (6 atoms): 6 s (147 k-points) and 9 s (1,125 k-points) on 4 vCPUs (Intel Xeon).", "r²SCAN relaxation (6 atoms, 512 k-points, 5 steps): 19 s on 4 vCPUs (Intel Xeon).", "r²SCAN DFPT electron–phonon coupling with its ground state, Boltzmann resistivity and Eliashberg equations (6 atoms, 9×9×9 k-mesh, 3×3×3 q-mesh, 22×22×22 fine k- and q-mesh): 18 min on 60 vCPUs (Intel Xeon).", "Together these used 18 vCPU-hours."]}}